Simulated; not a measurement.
{"formula": "CdBeS2", "space_group": "Pna2_1", "property": "spin–orbit splittings at the band edges", "method": {"name": "r²SCAN with spin–orbit coupling", "program": "dft", "known_error": "In our tests on 11 semiconductors with no atom heavier than tellurium, r²SCAN's split-off energies were typically 5% under the measured ones (in Carrier and Wei, arXiv:cond-mat/0403409), while its gaps are usually too narrow, and its spin splittings have had only one test against measurement (Sakano et al., arXiv:1205.3005)."}, "notes": ["The bands, and so the gap, were made self-consistent with spin–orbit coupling, with no atom moved.", "The remaining notes are on the crystal's structure and ground state.", "The gap in r²SCAN is typically 20 to 30% too narrow, by our tests."], "values": {"r²SCAN_gap_without_the_coupling_eV": 3.04, "r²SCAN_gap_with_the_coupling_eV": 3.03, "valence_top_at": "Γ", "conduction_bottom_at": "Γ", "valence_split_off_energy_eV": 0.075, "valence_spin_splitting_meV": 0, "valence_spin_splitting_coefficient_α_eV_Å": "under 0.05", "conduction_spin_splitting_meV": 0, "conduction_spin_splitting_coefficient_α_eV_Å": "under 0.05"}, "structure": {"cell": {"a": 6.443, "b": 7.657, "c": 6.196}, "sites": [["Cd", "4a", 0.0892, 0.1223, 0], ["Be", "4a", 0.0707, 0.6257, 0.0008], ["S", "4a", 0.0502, 0.596, 0.6592], ["S", "4a", 0.1111, 0.1543, 0.5927]], "relaxed_in": "r²SCAN", "starting_structure": "a calculated one from the Alexandria database"}, "ground_state": {"method": "r²SCAN", "program": "dft", "energy_above_hull_meV_per_atom": 31, "magnetic_order": "none"}, "notes_on_the_results": {"notes": ["Without the coupling, the valence edge at Γ has three levels within 118 meV. With it, the second pair of levels there lies 53 meV lower than the first, and the third 145 meV lower. That fits one threefold level which the crystal field has split, with a split-off energy of 75 meV, though the levels' orbitals weren't examined.", "Without the coupling, the conduction edge isn't a threefold level that lies clear of the other bands, so it gets no split-off energy.", "Spins at the valence edge: the band's two branches lie within 1 meV of each other. Near Γ they have no splitting that is linear in k, or one with a coefficient under 0.05 eV Å.", "Spins at the conduction edge: the band's two branches lie within 1 meV of each other. Near Γ they have no splitting that is linear in k, or one with a coefficient under 0.05 eV Å."]}, "run_times": {"this_property": ["r²SCAN+SOC single point with band energies (16 atoms, 36 k-points, with a search for the band edges over many further k-points): 60 s on 16 vCPUs (AMD EPYC)."]}}